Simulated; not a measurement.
{"series": "the step the N vacancy + H₂ → 2 H on its cations, in a cell of charge +1, at the N vacancy of Al₀.₂₅Ga₀.₇₅N in a stack of Al₂O₃ on Al₀.₂₅Ga₀.₇₅N(0001), by its depth at interface 1, the Ga face, (0001), of Al₀.₂₅Ga₀.₇₅N under Al₂O₃", "what_changes": "its depth, and with it the local bonds and strain, which differ from site to site", "about": "These values are gathered from the members' own records, and the series may have further members that aren't given here. A pair of members is compared in the methods that have both. The methods disagree on it if two put it in opposite orders, each by more than any stated margin, and it's otherwise too close to tell if one is within that margin. Signs are counted likewise. A percentage is null where the mean size is within the margin. Agreement between methods doesn't show that they're right.", "quantities": [{"quantity": "the barrier from the start, in eV", "methods_and_checks": ["Plane-wave PAW DFT, with waves that fade out about a cutoff of 510 eV and end at 561, the one k-point (¼, ¼, ¼) and 0.01 eV of Gaussian smearing. A learned potential proposed each route, and r²SCAN and HSE06 each relaxed its ends and its elastic band, unless a member's note says otherwise. The other hybrids are single points on HSE06's path, and the other functionals on r²SCAN's. Each member has its own lowest route, so the partner atoms can differ, as well as what the series changes. A route has a start and an end. Each is this route's own local minimum, with the reactants or the products side by side, and their lowest form can lie well under it. Against 10 measured activation energies of H₂'s reaction with dangling bonds and of the H's loss, with zero-point terms, HSE06 was 0.35 eV off on average (16% of their size). That missed our marks, but beat predicting no change between like cases. The others' mean misses were: HISS 0.36 eV (17%), r²SCAN 0.39 eV (18%). At the Si and Ge of a channel, its barriers counted from H₂ in the gas were on average 0.33 eV too low (21%), and its energies to free an H atom 0.48 eV too high (18%). Some of the measured barriers count from H₂ dissolved in the oxide, which could move that first error by 0.1 eV (6%) either way. Those are all in Si, SiGe, SiC or SiO₂, and no other material's, passivant's or step's energy was checked. On Al₂O₃ on Al₀.₂₅Ga₀.₇₅N(0001): The disorder of so small a cell leaves a built-in field of about 0.6 V/nm in the film, in HSE06, which shifts its levels with depth. The Al₂O₃ has partly ordered, following the crystal, with its O in five planes, so it is no true glass, though its band edges are taken as the glass's."], "members": [{"member": "at a depth of 1.5 Å (N122, which was bonded to three Ga and one Al)", "note": "In HSE06 and r²SCAN the start's H₂ is stretched, so it is bound to the site and not free. In HSE06 and r²SCAN the start lies under 0.03 eV below the top, and so is hardly a minimum. The two paths differ in whether Ga137–H287 and Ga137–H286 change, so some of the functionals' spread may come from that.", "HSE06": 0.03, "HISS": 0.04, "r²SCAN": 0.0}, {"member": "at a depth of 4.0 Å (N92, which was bonded to two Al and two Ga)", "note": "In HSE06 and r²SCAN the start's H₂ is stretched, so it is bound to the site and not free. In HSE06 the start lies under 0.03 eV below the top, and so is hardly a minimum. In r²SCAN the start reacted as it relaxed, so it was relaxed again with Al108–H286, Al106–H286 and Ga107–H286 held apart, at about a learned potential's distance. It is no minimum, and energies that count from it depend on that distance. In r²SCAN the program warned that the band's barrier is doubtful. In r²SCAN no point of the path is higher than its start, which stands for the top.", "HSE06": 0.0, "HISS": 0.01, "r²SCAN": 0.0}, {"member": "at a depth of 6.6 Å (N65, which was bonded to three Ga and one Al)", "note": "In HSE06 and r²SCAN the start's H₂ is stretched, so it is bound to the site and not free. In HSE06 the start lies under 0.03 eV below the top, and so is hardly a minimum. In HSE06 the path passes a well of at least 0.20 eV, so it is more than one step, and only one of its tops was climbed. In r²SCAN the start reacted as it relaxed, so it was relaxed again with Al83–H286, Ga50–H287 and Ga76–H286 held apart, at about a learned potential's distance. It is no minimum, and energies that count from it depend on that distance. In r²SCAN the program warned that the band's barrier is doubtful. In r²SCAN no point of the path is higher than its start, which stands for the top.", "HSE06": 0.02, "HISS": 0.04, "r²SCAN": 0.0}], "agreement": {"margin": 0.05, "all methods": {"on_each_member's_sign": {"agree": 0, "disagree": 0, "too_close_to_tell": 3}, "on_each_pair's_order": {"agree": 0, "disagree": 0, "too_close_to_tell": 3}}, "HISS against HSE06": {"on_each_member's_sign": {"agree": 0, "disagree": 0, "too_close_to_tell": 3}, "on_each_pair's_order": {"agree": 0, "disagree": 0, "too_close_to_tell": 3}, "mean_difference": 0.0133, "mean_absolute_difference_as_percent_of_the_mean_size": null, "mean_absolute_difference_in_changes_between_members_as_percent_of_their_mean_size": null}, "r²SCAN against HSE06": {"on_each_member's_sign": {"agree": 0, "disagree": 0, "too_close_to_tell": 3}, "on_each_pair's_order": {"agree": 0, "disagree": 0, "too_close_to_tell": 3}, "mean_difference": -0.0167, "mean_absolute_difference_as_percent_of_the_mean_size": null, "mean_absolute_difference_in_changes_between_members_as_percent_of_their_mean_size": null}}}, {"quantity": "the reverse barrier, in eV", "methods_and_checks": ["Plane-wave PAW DFT, with waves that fade out about a cutoff of 510 eV and end at 561, the one k-point (¼, ¼, ¼) and 0.01 eV of Gaussian smearing. A learned potential proposed each route, and r²SCAN and HSE06 each relaxed its ends and its elastic band, unless a member's note says otherwise. The other hybrids are single points on HSE06's path, and the other functionals on r²SCAN's. Each member has its own lowest route, so the partner atoms can differ, as well as what the series changes. A route has a start and an end. Each is this route's own local minimum, with the reactants or the products side by side, and their lowest form can lie well under it. Against 10 measured activation energies of H₂'s reaction with dangling bonds and of the H's loss, with zero-point terms, HSE06 was 0.35 eV off on average (16% of their size). That missed our marks, but beat predicting no change between like cases. The others' mean misses were: HISS 0.36 eV (17%), r²SCAN 0.39 eV (18%). At the Si and Ge of a channel, its barriers counted from H₂ in the gas were on average 0.33 eV too low (21%), and its energies to free an H atom 0.48 eV too high (18%). Some of the measured barriers count from H₂ dissolved in the oxide, which could move that first error by 0.1 eV (6%) either way. Those are all in Si, SiGe, SiC or SiO₂, and no other material's, passivant's or step's energy was checked. On Al₂O₃ on Al₀.₂₅Ga₀.₇₅N(0001): The disorder of so small a cell leaves a built-in field of about 0.6 V/nm in the film, in HSE06, which shifts its levels with depth. The Al₂O₃ has partly ordered, following the crystal, with its O in five planes, so it is no true glass, though its band edges are taken as the glass's."], "members": [{"member": "at a depth of 1.5 Å (N122, which was bonded to three Ga and one Al)", "note": "In HSE06 and r²SCAN the start's H₂ is stretched, so it is bound to the site and not free. In HSE06 and r²SCAN the start lies under 0.03 eV below the top, and so is hardly a minimum. The two paths differ in whether Ga137–H287 and Ga137–H286 change, so some of the functionals' spread may come from that.", "HSE06": 1.76, "HISS": 1.95, "r²SCAN": 1.77}, {"member": "at a depth of 4.0 Å (N92, which was bonded to two Al and two Ga)", "note": "In HSE06 and r²SCAN the start's H₂ is stretched, so it is bound to the site and not free. In HSE06 the start lies under 0.03 eV below the top, and so is hardly a minimum. In r²SCAN the start reacted as it relaxed, so it was relaxed again with Al108–H286, Al106–H286 and Ga107–H286 held apart, at about a learned potential's distance. It is no minimum, and energies that count from it depend on that distance. In r²SCAN the program warned that the band's barrier is doubtful. In r²SCAN no point of the path is higher than its start, which stands for the top.", "HSE06": 1.82, "HISS": 2.04, "r²SCAN": 1.85}, {"member": "at a depth of 6.6 Å (N65, which was bonded to three Ga and one Al)", "note": "In HSE06 and r²SCAN the start's H₂ is stretched, so it is bound to the site and not free. In HSE06 the start lies under 0.03 eV below the top, and so is hardly a minimum. In HSE06 the path passes a well of at least 0.20 eV, so it is more than one step, and only one of its tops was climbed. In r²SCAN the start reacted as it relaxed, so it was relaxed again with Al83–H286, Ga50–H287 and Ga76–H286 held apart, at about a learned potential's distance. It is no minimum, and energies that count from it depend on that distance. In r²SCAN the program warned that the band's barrier is doubtful. In r²SCAN no point of the path is higher than its start, which stands for the top.", "HSE06": 1.83, "HISS": 2.06, "r²SCAN": 1.85}], "agreement": {"margin": 0.05, "all methods": {"on_each_member's_sign": {"agree": 3, "disagree": 0}, "on_each_pair's_order": {"agree": 2, "disagree": 0, "too_close_to_tell": 1}}, "HISS against HSE06": {"on_each_member's_sign": {"agree": 3, "disagree": 0}, "on_each_pair's_order": {"agree": 2, "disagree": 0, "too_close_to_tell": 1}, "mean_difference": 0.213, "mean_absolute_difference_as_percent_of_the_mean_size": 11.8, "mean_absolute_difference_in_changes_between_members_as_percent_of_their_mean_size": null}, "r²SCAN against HSE06": {"on_each_member's_sign": {"agree": 3, "disagree": 0}, "on_each_pair's_order": {"agree": 2, "disagree": 0, "too_close_to_tell": 1}, "mean_difference": 0.02, "mean_absolute_difference_as_percent_of_the_mean_size": 1.1, "mean_absolute_difference_in_changes_between_members_as_percent_of_their_mean_size": null}}}, {"quantity": "the reaction energy, in eV", "methods_and_checks": ["Plane-wave PAW DFT, with waves that fade out about a cutoff of 510 eV and end at 561, the one k-point (¼, ¼, ¼) and 0.01 eV of Gaussian smearing. A learned potential proposed each route, and r²SCAN and HSE06 each relaxed its ends and its elastic band, unless a member's note says otherwise. The other hybrids are single points on HSE06's path, and the other functionals on r²SCAN's. Each member has its own lowest route, so the partner atoms can differ, as well as what the series changes. A route has a start and an end. Each is this route's own local minimum, with the reactants or the products side by side, and their lowest form can lie well under it. Against 10 measured activation energies of H₂'s reaction with dangling bonds and of the H's loss, with zero-point terms, HSE06 was 0.35 eV off on average (16% of their size). That missed our marks, but beat predicting no change between like cases. The others' mean misses were: HISS 0.36 eV (17%), r²SCAN 0.39 eV (18%). At the Si and Ge of a channel, its barriers counted from H₂ in the gas were on average 0.33 eV too low (21%), and its energies to free an H atom 0.48 eV too high (18%). Some of the measured barriers count from H₂ dissolved in the oxide, which could move that first error by 0.1 eV (6%) either way. Those are all in Si, SiGe, SiC or SiO₂, and no other material's, passivant's or step's energy was checked. On Al₂O₃ on Al₀.₂₅Ga₀.₇₅N(0001): The disorder of so small a cell leaves a built-in field of about 0.6 V/nm in the film, in HSE06, which shifts its levels with depth. The Al₂O₃ has partly ordered, following the crystal, with its O in five planes, so it is no true glass, though its band edges are taken as the glass's."], "members": [{"member": "at a depth of 1.5 Å (N122, which was bonded to three Ga and one Al)", "note": "In HSE06 and r²SCAN the start's H₂ is stretched, so it is bound to the site and not free. In HSE06 and r²SCAN the start lies under 0.03 eV below the top, and so is hardly a minimum. The two paths differ in whether Ga137–H287 and Ga137–H286 change, so some of the functionals' spread may come from that.", "HSE06": -1.74, "HISS": -1.91, "r²SCAN": -1.77}, {"member": "at a depth of 4.0 Å (N92, which was bonded to two Al and two Ga)", "note": "In HSE06 and r²SCAN the start's H₂ is stretched, so it is bound to the site and not free. In HSE06 the start lies under 0.03 eV below the top, and so is hardly a minimum. In r²SCAN the start reacted as it relaxed, so it was relaxed again with Al108–H286, Al106–H286 and Ga107–H286 held apart, at about a learned potential's distance. It is no minimum, and energies that count from it depend on that distance. In r²SCAN the program warned that the band's barrier is doubtful. In r²SCAN no point of the path is higher than its start, which stands for the top.", "HSE06": -1.82, "HISS": -2.03, "r²SCAN": -1.85}, {"member": "at a depth of 6.6 Å (N65, which was bonded to three Ga and one Al)", "note": "In HSE06 and r²SCAN the start's H₂ is stretched, so it is bound to the site and not free. In HSE06 the start lies under 0.03 eV below the top, and so is hardly a minimum. In HSE06 the path passes a well of at least 0.20 eV, so it is more than one step, and only one of its tops was climbed. In r²SCAN the start reacted as it relaxed, so it was relaxed again with Al83–H286, Ga50–H287 and Ga76–H286 held apart, at about a learned potential's distance. It is no minimum, and energies that count from it depend on that distance. In r²SCAN the program warned that the band's barrier is doubtful. In r²SCAN no point of the path is higher than its start, which stands for the top.", "HSE06": -1.81, "HISS": -2.02, "r²SCAN": -1.85}], "agreement": {"margin": 0.05, "all methods": {"on_each_member's_sign": {"agree": 3, "disagree": 0}, "on_each_pair's_order": {"agree": 2, "disagree": 0, "too_close_to_tell": 1}}, "HISS against HSE06": {"on_each_member's_sign": {"agree": 3, "disagree": 0}, "on_each_pair's_order": {"agree": 2, "disagree": 0, "too_close_to_tell": 1}, "mean_difference": -0.197, "mean_absolute_difference_as_percent_of_the_mean_size": 11.0, "mean_absolute_difference_in_changes_between_members_as_percent_of_their_mean_size": 50.0}, "r²SCAN against HSE06": {"on_each_member's_sign": {"agree": 3, "disagree": 0}, "on_each_pair's_order": {"agree": 2, "disagree": 0, "too_close_to_tell": 1}, "mean_difference": -0.0333, "mean_absolute_difference_as_percent_of_the_mean_size": 1.9, "mean_absolute_difference_in_changes_between_members_as_percent_of_their_mean_size": 12.5}}}]}